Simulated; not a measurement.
{"reaction": "[Zn(H₂O)₆]²⁺ + NO₃⁻ ⇌ [Zn(NO₃)(H₂O)₅]⁺ + H₂O", "what": "Binding of NO₃⁻, to give Zn(II) with 1 × nitrate, at a net charge of +1", "ligand": {"name": "nitrate", "as_a_neutral_molecule": "HNO₃", "SMILES_without_its_movable_protons,_and_with_its_donors_numbered": "[O-:1][N+]([O-:2])=[O:3]"}, "about": "An equilibrium in water at 25 °C and infinite dilution, of the sort that decides what wet etches, cleans and polishes dissolve and keep in solution. A complex here has one central atom, and is given in its lowest form found, with whatever number of bound waters that has. Ions and ligands are crossed to fill series, so many of these species would really precipitate, polymerise or react further, or form too slowly to be seen, and none of that is considered.", "series": ["Binding of NO₃⁻, to give M(II) with 1 × nitrate, at a net charge of +1", "Binding of L, with a charge of −1, to give Zn(II) with 1 × L, at a net charge of +1", "Binding of NO₃⁻, to give Zn(II) with n × nitrate, at a net charge of +2 − n"], "method": {"solvent": "There are two models of the water, both inside a continuum. The fuller one gives each solute 12 explicit outer waters, beyond any that are bound to its centre. The other has no outer waters. The continuum has no hydrogen bonds, and hydrates small or highly charged ions too weakly, so without outer waters a reaction that neutralises charge is often too favourable by many powers of ten.", "structures": "The learned potential OrbMol-v2, with a cheap continuum and corrections from DFT, searched the number of bound waters, the donors, the protons' places, the shape and the conformation. The lowest forms were then relaxed in B3LYP-D4 by PySCF, in C-PCM water with SMD's radii, with def2-SVP on H to F, def2-TZVP on heavier atoms (less the main groups' f functions), and diffuse functions on N, chalcogens and halogens. They were ranked by their free energy in ωB97M-V, the main method, less 8 kJ/mol for each bound water, which is our estimate of its gain from outer waters. The lowest was given outer waters, as were any close second and any likely form with one or two more bound waters, which may last only among outer ones. The lowest of those was then taken, by that method and the potential's vibrations, or by DFT's own where those were in doubt. It's used in every method. The model with no outer waters uses the form from which that cluster was begun, which needn't be its own lowest. Except under its clusters, a species is described below as it is with no outer waters.", "outer_waters": "The learned potential searched about 250 arrangements of the outer waters on that form, and B3LYP-D4 relaxed the whole of the likeliest cluster in which the solute keeps its protons and ligands. Its vibrations are from one-sided differences of DFT's forces, less the potential's estimate of their anharmonic error. A solute X has the chemical potential of X(H₂O)₁₂, less that of (H₂O)₁₂ at a twelfth of the liquid's concentration. One minimum so stands for the liquid's many arrangements. Bound waters may come off as it relaxes, which leaves more than 12 outer ones, and those further ones are subtracted at water's own chemical potential. The solute's conformation isn't searched again among the waters, so it may keep an inner hydrogen bond that they would really open. A free ligand, or an ion with only water's ligands, usually has the mean of two or three independent searches. Any CCSD(T) value with outer waters is ωB97M-V's, plus what CCSD(T) changes in the reaction without them, in which each proton is for this counted as H₃O⁺ less H₂O. There is none if a species has another form among the waters.", "free_energies": "All methods share the terms for nuclear motion: a rigid rotor with B3LYP-D4's unscaled harmonic vibrations, from differences of its forces, with Grimme's free-rotor entropy for modes under about 100 cm⁻¹. Small imaginary wavenumbers, which waters' nearly free turns often give, count as real. The terms include the spin's multiplicity and the symmetry number, which for a complex and its clusters is that of its donors on the nearest ideal polyhedron, halved if it's chiral and its ligand isn't. A linear complex has the whole molecule's, if that is larger. Other forms, conformers and orbital degeneracy aren't counted. Solutes are at 1 mol/L, and water is the pure liquid.", "energies": "Final energies are single points by PySCF, in the def2-TZVPD basis with density fitting, in SMD's continuum of water at 25 °C, with SMD18's radii for Br and I and at least 2 Å for each metal. Elements past Kr have def2's scalar-relativistic core potentials, and there is no other relativity, no spin–orbit coupling and no counterpoise correction. The second continuum is C-PCM, with 1.2 times the van der Waals radii (1.32 Å for H, and at least 2.4 Å for metals) and no surface tensions. The values in a vacuum are on the same structures. There most ions with two or more negative charges don't bind their last electrons, which only the basis holds in. CCSD(T) is a composite estimate of its basis limit in a vacuum, with ωB97M-V's solvation energy added: Hartree–Fock in quadruple zeta, MP2's correlation extrapolated from triple and quadruple zeta (both by PySCF), and Psi4's DLPNO-CCSD(T) less its local MP2 in triple zeta, with its normal cut-offs, but for a tight one on pairs and looser ones on triples. The bases are jun-cc-pV(n+d)Z for H, B to F and Al to Cl, cc-pwCVnZ for the d block, and aug-cc-pwCVnZ less its highest diffuse shell for the heavier p block, with core potentials from Cu on. The d block's outer cores and the heavier p block's d shells are correlated, and other cores are frozen. On 14 small reactions of ours, the local approximation was 0.014 eV (0.6% of their mean size) from canonical CCSD(T) on average, and at most 0.04 eV (3%), and bound every complex a little too weakly.", "water": "With outer waters, a water molecule's chemical potential is the step from (H₂O)₁₂ to (H₂O)₁₃, by the means of about 16 searches of each. Without them, it's that of one molecule in the continuum, at 55.34 mol/L.", "properties": "Charges, spins and Wiberg's bond orders are of ωB97M-V's orbitals in SMD, in intrinsic atomic orbitals that are built on the free atoms' Hartree–Fock orbitals. The frontier levels are that calculation's too, where the lowest empty one is often a diffuse state, and the dipole is about the centre of mass.", "tests": "Of 464 species that were searched again with twice the starts, 13 came out over 14 kJ/mol lower with outer waters, which is 2.5 powers of ten in a constant, and 13 as much higher. The largest fall was 25 kJ/mol. Of 925 searches of outer waters on ions that had several, 1 ended over 25 kJ/mol above their middle one, or the lower of two. Such a stray is left out, but wouldn't be noticed in a complex with a ligand, which nearly always has only one. In 189 reactions with no outer waters, ωB97M-V/def2-QZVPPD was 2.9 kJ/mol from the main method on average (4.2% of their free energies' mean size). In 189 reactions with no outer waters, ωB97M-V by Psi4 was 0.9 kJ/mol from the main method on average (1.3% of their free energies' mean size).", "runs": "The runs below include those on rival forms, whose warnings needn't apply to the forms that are used."}, "results": [{"model": "with 12 outer waters", "equation": "[Zn(H₂O)₆]²⁺ + NO₃⁻ ⇌ [Zn(NO₃)(H₂O)₅]⁺ + H₂O", "known_error": "Against 553 binding constants that were measured, or follow from measured constants, ωB97M-V's values with 12 outer waters were 2.5 powers of ten off on average (50% of their mean size), with a mean error of +1.8. The other methods' average misses were: PBE0-D3(BJ) 3.3, r²SCAN-D4 2.9, CCSD(T) 2.5 (on 131). Between like-charged cases that differ only in the ion or the ligand, the 2741 changes were off by 67% of their measured mean size, and 92% of the 1754 of a power of ten or more had the right sign. Within one oxidation state, the 2708 changes were off by 67% of their measured mean size, and 92% of the 1736 of a power of ten or more had the right sign. The check of ωB97M-V, whose marks were 2 powers of ten, 50% and 85%, was missed. For the 270 with a ligand that we class, like this one, as binding by one donor, the mean error was +0.3, with a standard deviation of 1.9. For the 137 with this case's charges, the mean error was +1.3, with a standard deviation of 2.0. For the 45 with this ion, the mean error was +2.7, with a standard deviation of 2.1. For the 27 with this ligand, the mean error was +0.6, with a standard deviation of 1.5.", "scatter": "Independent searches of one solute's outer waters scatter by about 6 kJ/mol, which here is a standard deviation of about 1.3 in the value.", "log₁₀ K of binding": {"ωB97M-V": 0.4, "PBE0-D3(BJ)": 1.1, "r²SCAN-D4": 0.8, "CCSD(T)": 1.0}, "agreement": "The 4 methods agree in sign, and span 0.7. They share the structures and the model of the water, whose errors aren't in that spread."}, {"model": "with no outer waters", "equation": "[Zn(H₂O)₆]²⁺ + NO₃⁻ ⇌ [Zn(NO₃)(H₂O)₅]⁺ + H₂O", "known_error": "Against 553 binding constants that were measured, or follow from measured constants, ωB97M-V's values with no outer waters were 9.3 powers of ten off on average (185% of their mean size), with a mean error of +9.3. The other methods' average misses were: PBE0-D3(BJ) 10.0, r²SCAN-D4 10.1, LC-ωPBE-D3(BJ) 10.4, CCSD(T) 9.1 (on 188). Between like-charged cases that differ only in the ion or the ligand, the 2741 changes were off by 121% of their measured mean size, and 93% of the 1754 of a power of ten or more had the right sign. Within one oxidation state, the 2708 changes were off by 120% of their measured mean size, and 93% of the 1736 of a power of ten or more had the right sign. The check of ωB97M-V, whose marks were 2 powers of ten, 50% and 85%, was missed. For the 270 with a ligand that we class, like this one, as binding by one donor, the mean error was +6.9, with a standard deviation of 5.1. For the 137 with this case's charges, the mean error was +7.7, with a standard deviation of 4.2. For the 45 with this ion, the mean error was +8.0, with a standard deviation of 5.3. For the 27 with this ligand, the mean error was +2.0, with a standard deviation of 1.7.", "log₁₀ K of binding": {"ωB97M-V": 0.3, "PBE0-D3(BJ)": 0.3, "r²SCAN-D4": 0.9, "LC-ωPBE-D3(BJ)": -0.1, "CCSD(T)": 0.9}, "agreement": "The 5 methods differ in sign, and span 1.0. They share the structures and the model of the water, whose errors aren't in that spread.", "in_another_continuum": {"ωB97M-V in C-PCM": 2.0}}], "free_energy's_parts_kJ_per_mol": {"ωB97M-V energy in a vacuum": -737.4, "ωB97M-V SMD solvation": 716.1, "B3LYP-D4 nuclear motion, with spin and symmetry": 19.5, "total with no outer waters": -1.9, "ωB97M-V change to the model with outer waters": -0.3, "total with 12 outer waters": -2.2}, "species": [{"species": "[Zn(H₂O)₆]²⁺", "spin": "singlet", "coordination_number": 6, "shape": "octahedral", "bonds_to_the_centre": [{"donor": "H₂O", "B3LYP-D4_lengths_Å": [2.12, 2.12, 2.121, 2.125, 2.128, 2.128], "ωB97M-V_bond_orders": [0.11, 0.11, 0.11, 0.11, 0.11, 0.11]}], "ωB97M-V_charges_e": {"Zn": 1.58, "H₂O, on average": 0.07}, "most_positive_proton": {"on": "O", "ωB97M-V_charge_e": 0.436, "B3LYP-D4_bond_length_Å": 0.971}, "ωB97M-V_levels_eV": {"highest filled": -12.048, "lowest empty": 0.319}, "ωB97M-V_dipole_D": 6.14, "ωB97M-V_SMD_solvation_energy_kJ_per_mol": -912.2, "CCSD_T1_diagnostic": 0.0096, "B3LYP-D4_zero_point_energy_kJ_per_mol": 382.4, "B3LYP-D4_symmetric_stretch_of_the_bonds_to_the_centre_cm⁻¹": 347, "symmetry_number": 24, "searched": {"relaxations by the learned potential": 264, "constitutions ranked by DFT": 9, "forms that DFT began to relax": 6}, "other_forms": [{"form": "[Zn(H₂O)₅]²⁺", "spin": "singlet", "shape": "trigonal bipyramidal", "donors": {"H₂O": 5}, "free_energy_above_it_with_no_outer_waters_kJ_per_mol": {"ωB97M-V": 15.4, "PBE0-D3(BJ)": 12.4, "r²SCAN-D4": 18.5, "LC-ωPBE-D3(BJ)": 10.0}}], "its_clusters_with_outer_waters": [{"hydrogen_bonds_given_to_the_outer_waters": 12, "hydrogen_bonds_taken_from_them": 5, "ωB97M-V_charge_on_them_e": 0.56, "B3LYP-D4_bonds_to_the_centre_Å": {"H₂O": [2.102, 2.126, 2.15, 2.161, 2.169, 2.171]}, "ωB97M-V_chemical_potential_less_that_with_no_outer_waters_kJ_per_mol": -14.2}, {"hydrogen_bonds_given_to_the_outer_waters": 12, "hydrogen_bonds_taken_from_them": 5, "ωB97M-V_charge_on_them_e": 0.54, "B3LYP-D4_bonds_to_the_centre_Å": {"H₂O": [2.125, 2.137, 2.139, 2.141, 2.162, 2.184]}, "ωB97M-V_chemical_potential_less_that_with_no_outer_waters_kJ_per_mol": -15.3}, {"hydrogen_bonds_given_to_the_outer_waters": 11, "hydrogen_bonds_taken_from_them": 4, "ωB97M-V_charge_on_them_e": 0.56, "B3LYP-D4_bonds_to_the_centre_Å": {"H₂O": [2.119, 2.123, 2.126, 2.138, 2.162, 2.198]}, "ωB97M-V_chemical_potential_less_that_with_no_outer_waters_kJ_per_mol": -17.9}]}, {"species": "NO₃⁻", "spin": "singlet", "ωB97M-V_most_negative_donor's_charge_e": -0.6, "ωB97M-V_levels_eV": {"highest filled": -9.76, "lowest empty": 1.329}, "ωB97M-V_dipole_D": 0.0, "ωB97M-V_SMD_solvation_energy_kJ_per_mol": -255.6, "CCSD_T1_diagnostic": 0.0188, "B3LYP-D4_zero_point_energy_kJ_per_mol": 36.6, "symmetry_number": 6, "searched": {"relaxations by the learned potential": 132, "constitutions ranked by DFT": 1, "forms that DFT began to relax": 1}, "its_clusters_with_outer_waters": [{"hydrogen_bonds_given_to_the_outer_waters": 0, "hydrogen_bonds_taken_from_them": 5, "ωB97M-V_charge_on_them_e": -0.22, "ωB97M-V_chemical_potential_less_that_with_no_outer_waters_kJ_per_mol": 8.0}, {"hydrogen_bonds_given_to_the_outer_waters": 0, "hydrogen_bonds_taken_from_them": 5, "ωB97M-V_charge_on_them_e": -0.22, "ωB97M-V_chemical_potential_less_that_with_no_outer_waters_kJ_per_mol": 6.3}, {"hydrogen_bonds_given_to_the_outer_waters": 0, "hydrogen_bonds_taken_from_them": 6, "ωB97M-V_charge_on_them_e": -0.24, "ωB97M-V_chemical_potential_less_that_with_no_outer_waters_kJ_per_mol": 8.5}]}, {"species": "[Zn(NO₃)(H₂O)₅]⁺", "spin": "singlet", "coordination_number": 6, "shape": "octahedral", "opposite_each_other": ["H₂O and H₂O", "H₂O and H₂O", "H₂O and O of NO₃"], "bonds_to_the_centre": [{"donor": "O of NO₃", "B3LYP-D4_lengths_Å": [2.159], "ωB97M-V_bond_orders": [0.11]}, {"donor": "H₂O", "B3LYP-D4_lengths_Å": [2.106, 2.12, 2.12, 2.124, 2.129], "ωB97M-V_bond_orders": [0.12, 0.11, 0.11, 0.11, 0.11]}], "ωB97M-V_charges_e": {"Zn": 1.57, "NO₃": -0.86, "H₂O, on average": 0.06}, "most_positive_proton": {"on": "O", "ωB97M-V_charge_e": 0.436, "B3LYP-D4_bond_length_Å": 0.971}, "ωB97M-V_levels_eV": {"highest filled": -10.502, "lowest empty": 0.405}, "ωB97M-V_dipole_D": 19.64, "ωB97M-V_SMD_solvation_energy_kJ_per_mol": -420.9, "CCSD_T1_diagnostic": 0.0131, "B3LYP-D4_zero_point_energy_kJ_per_mol": 364.2, "symmetry_number": 4, "searched": {"relaxations by the learned potential": 528, "constitutions ranked by DFT": 29, "forms that DFT began to relax": 12}, "other_forms": [{"form": "[Zn(NO₃)(H₂O)₄]⁺", "spin": "singlet", "shape": "octahedral", "donors": {"O of NO₃": 2, "H₂O": 4}, "free_energy_above_it_with_no_outer_waters_kJ_per_mol": {"ωB97M-V": -5.2, "PBE0-D3(BJ)": -4.0, "r²SCAN-D4": -2.1, "LC-ωPBE-D3(BJ)": -8.0}}, {"form": "[Zn(NO₃)(H₂O)₄]⁺", "spin": "singlet", "shape": "trigonal bipyramidal", "donors": {"O of NO₃": 1, "H₂O": 4}, "free_energy_above_it_with_no_outer_waters_kJ_per_mol": {"ωB97M-V": 10.2, "PBE0-D3(BJ)": 7.1, "r²SCAN-D4": 13.0, "LC-ωPBE-D3(BJ)": 5.0}}], "B3LYP-D4_harmonic_wavenumbers_cm⁻¹": "32 46 77 81 88 95 104 116 118 126 129 132 136 141 148 190 216 234 287 314 328 344 373 413 416 421 430 565 573 580 583 592 724 756 824 833 1109 1335 1450 1576 1578 1579 1581 1589 3444 3747 3748 3748 3750 3794 3821 3824 3824 3825", "B3LYP-D4_atoms_Å": "Zn 0.000 0.000 0.000; O -2.680 0.983 -1.699; N -2.414 1.813 -0.803; O -1.395 1.646 -0.062; O -3.130 2.802 -0.620; O 0.578 0.735 1.902; O 1.437 1.321 -0.849; O -0.614 -0.757 -1.867; O -1.528 -1.153 0.920; O 1.392 -1.593 0.152; H -1.421 -0.215 -2.037; H 1.481 1.091 1.942; H 0.520 0.091 2.627; H 2.077 0.890 -1.439; H 1.044 2.037 -1.376; H 0.002 -0.550 -2.588; H -2.062 -0.670 1.572; H -1.218 -1.951 1.379; H 2.212 -1.385 0.629; H 1.673 -1.976 -0.695", "forms_compared_with_outer_waters": {"about": "Each is from its own search, and as DFT left it. Their free energies are by ωB97M-V and the learned potential's vibrations, and are unsure by about 10 kJ/mol. ", "forms": [{"form": "[Zn(NO₃)(H₂O)₅]⁺", "spin": "singlet", "shape": "octahedral", "donors": {"O of NO₃": 1, "H₂O": 5}, "free_energy_kJ_per_mol": 0}, {"form": "[Zn(NO₃)(H₂O)₄]⁺", "spin": "singlet", "shape": "trigonal bipyramidal", "donors": {"O of NO₃": 1, "H₂O": 4}, "free_energy_kJ_per_mol": 14}]}, "its_clusters_with_outer_waters": [{"hydrogen_bonds_given_to_the_outer_waters": 9, "hydrogen_bonds_taken_from_them": 5, "ωB97M-V_charge_on_them_e": 0.37, "B3LYP-D4_bonds_to_the_centre_Å": {"O of NO₃": [2.225], "H₂O": [2.062, 2.126, 2.128, 2.129, 2.166]}, "ωB97M-V_chemical_potential_less_that_with_no_outer_waters_kJ_per_mol": -17.5}], "the_first_cluster's_B3LYP-D4_atoms_Å": "Zn 0.000 0.000 0.000; O -0.257 3.276 -0.851; N -1.188 2.952 -0.077; O -1.343 1.754 0.267; O -1.969 3.815 0.357; O 0.985 0.744 1.734; O 1.385 1.100 -1.184; O -0.976 -0.520 -1.741; O -1.503 -1.069 1.058; O 1.322 -1.713 0.103; H -1.795 -1.061 -1.670; H 1.915 0.425 1.708; H 0.612 0.367 2.570; H 1.507 0.683 -2.079; H 0.910 1.950 -1.309; H -1.001 0.013 -2.579; H -1.980 -0.537 1.748; H -1.063 -1.794 1.561; H 2.201 -1.363 0.398; H 1.016 -2.263 0.861; O -2.623 0.280 3.123; H -3.412 -0.127 3.510; H -2.848 1.240 2.990; O -0.115 -0.431 3.945; H 0.136 -0.157 4.840; H -1.056 -0.154 3.820; O 0.197 -2.718 2.429; H 0.192 -2.046 3.150; H 0.007 -3.573 2.842; O 1.743 -0.235 -3.507; H 1.629 -1.174 -3.219; H 2.614 -0.184 -3.928; O -1.134 -4.132 -2.082; H -0.911 -4.903 -1.539; H -0.277 -3.667 -2.228; O 4.061 1.544 -0.593; H 4.196 2.411 -0.181; H 3.103 1.515 -0.825; O -3.265 2.881 2.718; H -2.947 3.469 3.420; H -2.845 3.217 1.897; O 1.283 -2.740 -2.428; H 1.372 -2.444 -1.488; H 2.005 -3.371 -2.569; O 3.451 -0.412 1.171; H 3.856 0.279 0.587; H 4.159 -0.764 1.730; O -2.946 -2.301 -1.054; H -2.339 -3.022 -1.344; H -2.595 -2.008 -0.188; O -0.962 3.514 -3.613; H -0.320 4.070 -4.080; H -0.711 3.578 -2.671; O -0.789 0.788 -4.077; H 0.158 0.536 -4.091; H -0.804 1.766 -3.952"}], "run_times": ["a search by a learned potential (OrbMol-v2, with a cheap continuum), with single points by B3LYP-D4 in C-PCM water in PySCF, 4 runs (3 to 22 atoms): 18 to 226 s each on 8 vCPUs (AMD EPYC, Intel Xeon).", "relaxation of the likeliest forms by B3LYP-D4 in C-PCM water, in PySCF, 3 runs (19 to 20 atoms): 340 to 631 s each on 8 vCPUs (AMD EPYC).", "a search by a learned potential (OrbMol-v2, with a cheap continuum), with single points and forces by B3LYP-D4 in C-PCM water in PySCF, 3 runs (19 to 20 atoms): 164 to 398 s each on 8 vCPUs (AMD EPYC, Intel Xeon).", "relaxation of the likeliest forms by B3LYP-D4 in C-PCM water, in PySCF, 2 runs (3 to 4 atoms): 17 to 21 s each on 4 vCPUs (AMD EPYC).", "vibrations by B3LYP-D4 in C-PCM water, in PySCF, 2 runs (3 to 4 atoms): 5 to 14 s each on 4 vCPUs (AMD EPYC, Intel Xeon).", "def2-TZVPD single points in PySCF, in four functionals in SMD water, and in ωB97M-V also in C-PCM and a vacuum, 10 runs (3 to 20 atoms): 11 to 635 s each on 4 vCPUs (AMD EPYC, Intel Xeon).", "vibrations by B3LYP-D4 in C-PCM water, in PySCF, 5 runs (16 to 20 atoms): 155 to 433 s each on 16 vCPUs (AMD EPYC, Intel Xeon).", "a search of outer waters by a learned potential (OrbMol-v2, with a cheap continuum), 8 runs (40 to 56 atoms): 620 to 1,229 s each on 32 vCPUs (AMD EPYC).", "relaxation with outer waters by B3LYP-D4 in C-PCM water, in PySCF, 8 runs (40 to 56 atoms): 320 to 1,487 s each on 16 vCPUs (AMD EPYC, Intel Xeon).", "vibrations with outer waters by B3LYP-D4 in C-PCM water, in PySCF, 12 runs (40 to 56 atoms): 1,091 to 2,474 s each on 32 vCPUs (AMD EPYC, Intel Xeon).", "def2-TZVPD single points in PySCF, in three functionals in SMD water, 4 runs (53 to 55 atoms): 1,024 to 1,375 s each on 16 vCPUs (AMD EPYC, Intel Xeon).", "def2-TZVPD single points in PySCF, in three functionals in SMD water, 3 runs (40 atoms): 1,095 to 1,129 s each on 8 vCPUs (Intel Xeon).", "def2-TZVPD single points in PySCF, in three functionals in SMD water (56 atoms): 863 s on 32 vCPUs (Intel Xeon)."]}